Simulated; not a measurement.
{"formula": "Cs2P3", "space_group": "Fmmm", "property": "surface energy and band edges", "of": {"face": "(1 1 0)", "termination": "Cs, with 2 P at 0.61 Å beneath it as cut"}, "method": {"name": "r²SCAN+rVV10 on a slab, with HSE06 for the band edges that are marked so", "program": "dft", "known_error": "In our tests on ten faces, ionisation energies were on average 0.4 eV off in HSE06 and 0.8 in r²SCAN, and up to 1.1 and 1.7 too low (MgO), and seven faces' affinities 0.3 and 0.4 eV off on average, and up to 0.9 and 1.2; the surface energy is untested."}, "notes": ["The cut isn't flat, but goes round some atoms.", "The cut breaks 15.6 Cs–P (3.68 to 3.77 Å) bonds per nm², for the two new faces together.", "The slab is bare and stoichiometric. A learned potential (PET-OMat) chose its cut and starting positions, from which r²SCAN+rVV10 relaxed it, with its middle held. A reconstruction may have been missed."], "caution": "The crystal's structure or ground state is in some doubt; see the notes after the results.", "structure": {"cell": {"a": 9.389, "b": 9.996, "c": 14.922}, "sites": [["Cs", "8f", 0.25, 0.25, 0.25], ["Cs", "8h", 0, 0.2135, 0], ["P", "8i", 0, 0, 0.355], ["P", "16n", 0.1977, 0, 0.428]], "relaxed_in": "r²SCAN+rVV10", "starting_structure": "a measured one from the Crystallography Open Database", "slab": {"atoms": 60, "thickness_A": 20.5, "surface_cell": {"a": 6.86, "b": 14.92, "gamma": 90.0}}}, "values": {"surface_energy_J_per_m2": 0.24, "ionisation_energy_eV": 2.71, "electron_affinity_eV": 1.7, "ionisation_energy_hse06_eV": 2.88, "electron_affinity_hse06_eV": 1.51, "gap_at_face_eV": 1.01, "tensile_surface_stress_averaged_over_directions_N_per_m": 0.2, "outer_atoms_move_out_from_slab_middle_A": {"Cs": -0.01}}, "ground_state": {"method": "r²SCAN+rVV10", "program": "dft", "energy_above_hull_meV_per_atom": 0, "magnetic_order": "none"}, "notes_on_the_results": {"notes": ["The remaining notes are on the crystal's structure and ground state.", "At its size, the gap in r²SCAN+rVV10 is typically 20 to 40% too narrow, by our tests, and can be under half the real one."]}, "run_times": {"this_property": ["The learned potential PET-OMat, first guess at the structure, which DFT may not use (10 atoms): 11 s on 4 vCPUs (Intel Xeon).", "The learned potential PET-OMat, screening and relaxations of candidate slabs, 3 runs (at most 128 atoms): from 52 s (1 face) to 5.0 min (13 faces) on 16 vCPUs (AMD EPYC), summing to 7.0 min.", "r²SCAN+rVV10 relaxation in a fixed cell, 2 runs (cell with vacuum): 41 s (20 atoms, 9 k-points, 5 steps) and 43 s (30 atoms, 6 k-points, 4 steps) on 4 vCPUs (Intel Xeon 6975P-C).", "r²SCAN+rVV10 relaxation in a fixed cell (40 atoms, 6 k-points, cell with vacuum, 4 steps): 24 s on 16 vCPUs (AMD EPYC).", "r²SCAN+rVV10 single point, 6 runs: from 6 s (10 atoms, 36 k-points) to 70 s (40 atoms, 6 k-points, cell with vacuum) on 4 vCPUs, summing to 2.4 min.", "r²SCAN+rVV10 relaxation in a fixed cell, 3 runs (cell with vacuum): from 10 s (30 atoms, 9 k-points, 2 steps) to 40 s (60 atoms, 6 k-points, 4 steps) on 16 vCPUs (AMD EPYC), summing to 73 s.", "r²SCAN+rVV10 single point, 5 runs (cell with vacuum): from 9 s (30 atoms, 9 k-points) to 21 s (60 atoms, 6 k-points) on 16 vCPUs (AMD EPYC), summing to 65 s.", "r²SCAN+rVV10 single point (20 atoms, 4 k-points, cell with vacuum): 18 s on 4 vCPUs (Intel Xeon).", "r²SCAN+rVV10 single point with band energies, 3 runs (cell with vacuum): from 32 s (30 atoms, 9 k-points, bands at 20 k-points) to 66 s (60 atoms, 6 k-points, bands at 14 k-points) on 16 vCPUs (AMD EPYC), summing to 2.4 min.", "r²SCAN+rVV10 single point with band energies, 2 runs (10 atoms, bands at 1 k-point): 8 s (45 k-points) and 8 s (3×3×3 k-mesh) on 4 vCPUs (Intel Xeon).", "HSE06 single point with band energies (10 atoms, 45 k-points, bands at 4 k-points): 20 s on 16 vCPUs (Intel Xeon).", "HSE06 single point, 3 runs (cell with vacuum): from 21 s (20 atoms, 4 k-points) to 36 s (40 atoms, 2 k-points) on 16 vCPUs, summing to 89 s.", "Together these used 4.0 vCPU-hours.", "These runs were for 3 cuts of its faces together."]}}